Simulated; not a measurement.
{"formula": "Sr2ScNpS6", "space_group": "P2_1/c", "property": "Bader charges", "method": {"name": "r²SCAN, with Bader's analysis of the density", "program": "our DFT code", "known_error": "In our tests on over 100 crystals, our DFT code's and VASP's mean charges of an element differed by 0.01 e in the median, and by about 0.3 e at most, in perchlorates, where our DFT code's match a calculation with all the electrons."}, "notes": ["A Bader charge is not an oxidation state: in a salt it's usually smaller, and in an alloy it also counts how the atoms share the space.", "Our own script averages the atoms' charges, and gives any maximum of the density on a bond between two like atoms of a non-metal or metalloid to those atoms.", "The values leave out spin–orbit coupling.", "The remaining notes are on the crystal's structure and ground state.", "A partly filled 5f shell has several states in r²SCAN, and a calculation can end in one that is up to 0.1 eV per atom above the lowest, with another gap and another ranking of the magnetic orders.", "The ground state's moments on neptunium are the spins alone, without the orbital moments that spin–orbit coupling brings. The real moments on neptunium, and their order, may be quite different, or they may vanish.", "r²SCAN puts the filled 5f levels of neptunium too high and the empty ones too low, so the real gap may be much wider than r²SCAN's.", "With spin–orbit coupling a gap in r²SCAN is usually too narrow, so it needn't be nearer the real one than the gap without.", "r²SCAN can choose the wrong magnetic order, or give one to a crystal that really has none."], "caution": "The crystal's structure or ground state is in some doubt; see the notes after the results.", "structure": {"cell": {"a": 6.801, "b": 7.277, "c": 11.96, "beta": 124.2}, "sites": [["Sr", "4e", 0.2228, 0.0792, 0.7487], ["Sc", "2a", 0, 0, 0], ["Np", "2d", 0.5, 0, 0.5], ["S", "4e", 0.1393, 0.1974, 0.4478], ["S", "4e", 0.2549, 0.6948, 0.4484], ["S", "4e", 0.3497, 0.0258, 0.2481]], "relaxed_in": "r²SCAN", "starting_structure": "a calculated one from the Alexandria database"}, "values": {"mean_charges_e": {"Sr": 1.57, "Sc": 1.88, "Np": 2.05, "S": -1.18}, "mean_basin_volumes_Å3": {"Sr": 19.0, "Sc": 10.2, "Np": 17.9, "S": 29.8}}, "ground_state": {"method": "r²SCAN", "program": "our DFT code", "energy_above_hull_meV_per_atom": 68, "magnetic_order": "antiferromagnetic"}, "notes_on_the_results": {"notes": ["The remaining notes are on the crystal's structure and ground state.", "The ground state's band edges weren't searched for again with spin–orbit coupling, so its gap with that may be too wide."]}, "run_times": {"this_property": ["Our DFT code, r²SCAN single point with Bader charges (40 atoms, 48 k-points, spin-polarised): 18 min on 32 vCPUs (Intel Xeon)."]}}